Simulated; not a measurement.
{"formula": "Ti3PdC", "space_group": "C2/m", "property": "Bader charges", "method": {"name": "r²SCAN, with Bader's analysis of the density", "program": "our DFT code", "known_error": "In our tests on over 100 crystals, our DFT code's and VASP's mean charges of an element differed by 0.01 e in the median, and by about 0.3 e at most, in perchlorates, where our DFT code's match a calculation with all the electrons."}, "notes": ["Sites are numbered by element in the order of the structure's list, and are given only where an element's atoms differ by 0.05 e or more.", "A Bader charge is not an oxidation state: in a salt it's usually smaller, and in an alloy it also counts how the atoms share the space.", "Our own script averages the atoms' charges, and gives any maximum of the density on a bond between two like atoms of a non-metal or metalloid to those atoms.", "Electrons between the atoms, as in an electride, count as an atom's unless the density has a maximum there."], "caution": "The crystal's structure or ground state is in some doubt; see the notes after the results.", "structure": {"cell": {"a": 9.767, "b": 4.248, "c": 7.451, "beta": 114.28}, "sites": [["Ti", "4i", 0.1096, 0, 0.1967], ["Ti", "4i", 0.1402, 0, 0.6585], ["Ti", "4i", 0.3615, 0, 0.0716], ["Pd", "4i", 0.3724, 0, 0.5544], ["C", "4i", 0.1216, 0, 0.9245]], "relaxed_in": "r²SCAN", "starting_structure": "a calculated one from the Alexandria database"}, "values": {"mean_charges_e": {"Ti": 1.3, "Pd": -1.65, "C": -2.26}, "charges_of_unlike_sites_e": {"Ti1": 1.4, "Ti2": 1.18, "Ti3": 1.34}, "mean_basin_volumes_Å3": {"Ti": 11.1, "Pd": 23.6, "C": 13.7}}, "ground_state": {"method": "r²SCAN", "program": "our DFT code", "energy_above_hull_meV_per_atom": 58, "magnetic_order": "ferromagnetic", "kind_of_order_is_decided_in_this_method": false}, "notes_on_the_results": {"notes": ["The remaining notes are on the crystal's structure and ground state.", "The magnetic order is undecided, since the lowest states are too close to rank with confidence. DFT often gives a metal weak moments that the real one lacks, so this one's may not be real."]}, "run_times": {"this_property": ["Our DFT code, r²SCAN single point with Bader charges (10 atoms, 720 k-points, spin-polarised): 59 s on 16 vCPUs (Intel Xeon)."]}}